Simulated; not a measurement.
{"step": "CH3I* → CH3* + I*", "face": "Al₃Ta(110)", "about": "Part of a network of reactions for the thermal atomic layer deposition of Al3Ta on itself. The slab was cut from the crystal at rev-vdW-DF2's lattice (a = 3.846, c = 8.550 Å), and is 8.1 Å thick, with its lowest 57% of atoms held and Al outermost. In rev-vdW-DF2 it had the lowest surface energy of 23 endings of 9 low-index faces that aren't polar, each in its smallest cell, at chemical potentials midway between those of the film's equilibria with its two neighbouring solids. In rev-vdW-DF2's tests of this slab with Cl, CO and an adatom, a finer k-mesh than the energies' moved an energy of adsorption by up to 0.01 eV (0.7%), a wider cell (where the site was the same) by 0.01 eV (0.6%), and more held layers by 0.04 eV (2.3%), where the percentages are of those energies' mean size.", "method": "Plane-wave PAW DFT in our DFT code. rev-vdW-DF2 made the structures and vibrations, from starts that learned potentials proposed, and r²SCAN+rVV10, optB88-vdW and RPBE are single points on those structures. optB88-vdW is close kin to rev-vdW-DF2, so their agreement shows little, and RPBE has no dispersion, so it binds large fragments too weakly. A star marks what is adsorbed. Each fragment is alone in its cell on a clean face, where a film that grows is crowded and rough. Energies are electronic, with no zero-point energy unless they say so. The slab is Al66Ta18, with its lowest 48 atoms held, in a cell of 1.40 nm² by 25 Å, with a dipole correction. Its k-mesh is 2×2 shifted for structures and 3×3 for energies, which are extrapolated from a Gaussian smearing of 0.2 eV. Each energy had a search for lower electronic states. rev-vdW-DF2's also tested for a magnet, and the other methods have spin only where it found one. Wavenumbers are with the slab held still, so by the reduced mass the stretch of a bond to one of its atoms is too low, by up to about half where that atom is much the lighter. Reactants and products are each at their lowest found, and apart, from runs that aren't among those timed here. Free molecules and solids were relaxed in rev-vdW-DF2 too, in cells and meshes of their own, and each method has one cutoff for them and the slab. Atoms count as bonded within 1.22 times the sum of their covalent radii plus 0.1 Å, and hollows of different stacking aren't told apart.", "search": "The learned potential PET-MAD began 18 scans and 40 guesses with the bonds half made, and refined the lowest, which it also tried at 24 other places. Another learned potential climbed from 32 copies of the lowest tops. DFT tried 4 of the lowest paths, and a lower one may exist. Moves between sites and conformers are taken to be faster than the step. One calculator jumped between all these structures, which is the likely cause of any warning on its trajectory's energy.", "known_errors": ["Against 15 barriers of small molecules on Ru, Rh, Ir and NiAl, derived from measurements (three are those of functionals that match molecular beams, one of them RPBE), the mean absolute error was 0.41 eV (46% of the mean size) in rev-vdW-DF2, 0.50 (55%) in r²SCAN+rVV10, 0.35 (39%) in optB88-vdW and 0.16 (18%) in RPBE. On average rev-vdW-DF2 put the 7 from the gas 0.56 eV (77%) too low, the 5 splittings on the surface 0.29 eV (31%) too low and the 3 recombinations 0.28 eV (22%) too high. In rev-vdW-DF2, 29 differences between them of over 0.2 eV (0.87 on average) were 58% off, and 86% had the right sign. So rev-vdW-DF2 missed our pass mark (0.2 eV and 25%, with differences under 50% off and 85% right in sign). RPBE met it. Trends between faces are barely tested. No measured case had a halogen, a precursor or a large ligand, or was on Mo or a silicide.", "A random 162 steps were searched again on PET-MAD alone, about three times as hard and from another seed. In rev-vdW-DF2 its top was over 0.1 eV lower (about 14% of a typical barrier) in 24, and that much higher in 11. Only 10 of the lower ones were converged saddles that lead to the products, and those were at most 0.5 eV lower.", "As a test of the program alone, VASP made r²SCAN+rVV10 single points on the same structures for 1099 steps of smaller fragments without spin. Its barriers differed from our DFT code's by a mean 0.004 eV (0.6% of their mean size), and by at most 0.03."], "outcome": "The top is a saddle that was converged on DFT's forces, with a negative curvature along its mode. DFT relaxations from its two sides gave the structures before and after it. Those could stop at 0.05 eV/Å, so either may be a shelf and no true minimum.", "top_above_the_reactants_eV": {"rev-vdW-DF2": 0.53, "r²SCAN+rVV10": 0.65, "optB88-vdW": 0.5, "RPBE": 0.66, "range": "0.16 eV, 27% of their mean size (0.15 eV without RPBE)"}, "top_above_the_free_molecule_eV": {"rev-vdW-DF2": 0.05, "r²SCAN+rVV10": 0.16, "optB88-vdW": 0.0, "RPBE": 0.62, "range": "0.62 eV, 299% of their mean size (0.16 eV without RPBE)", "signs": "too near zero to tell"}, "reaction_energy_eV": {"rev-vdW-DF2": -1.62, "r²SCAN+rVV10": -1.65, "optB88-vdW": -1.69, "RPBE": -1.59, "range": "0.10 eV, 6% of their mean size (0.07 eV without RPBE)", "signs": "agree"}, "rates": {"about": "By transition-state theory, at kT/h over the highest in free energy of the top and the two sides, with no tunnelling, diffusion or count of equivalent paths. Where two fragments meet, a constant is per site, and is to be multiplied by both coverages. The adsorbate's atoms vibrate harmonically on a rigid slab, with imaginary modes and those under 50 cm⁻¹ raised to that, which understates the entropy of what is loosely bound.", "°C": [200, 300, 400], "forward": {"rev-vdW-DF2_zero_point_change_to_the_top_eV": -0.06, "rev-vdW-DF2_prefactor_over_the_top_at_300_°C_per_s": "2.5e+12", "log10_rate_constant_per_s": {"rev-vdW-DF2": [7.4, 8.3, 9.0], "r²SCAN+rVV10": [6.1, 7.2, 8.0], "optB88-vdW": [7.6, 8.5, 9.1], "RPBE": [6.0, 7.2, 8.0], "range": [1.6, 1.3, 1.1], "range_without_RPBE": [1.5, 1.3, 1.1]}}, "backward": {"rev-vdW-DF2_zero_point_change_to_the_top_eV": -0.01, "rev-vdW-DF2_prefactor_over_the_top_at_300_°C_per_s": "3.3e+12", "log10_rate_constant_per_s": {"rev-vdW-DF2": [-10.3, -6.3, -3.5], "r²SCAN+rVV10": [-11.9, -7.6, -4.6], "optB88-vdW": [-10.7, -6.7, -3.8], "RPBE": [-11.3, -7.1, -4.2], "range": [1.6, 1.3, 1.1], "range_without_RPBE": [1.6, 1.3, 1.1]}}, "from_the_gas": {"about": "Of an ideal gas that is trapped at every collision, and then either leaves or takes this step, on 15 sites a nm².", "collisions_per_site_and_s_at_10_Pa": [6800.0, 6200.0, 5700.0], "log10_chance_per_collision": {"rev-vdW-DF2": [-3.1, -2.8, -2.6], "r²SCAN+rVV10": [-4.2, -3.8, -3.4], "optB88-vdW": [-2.4, -2.3, -2.2], "RPBE": [-9.1, -7.8, -6.9], "range": [6.7, 5.5, 4.7], "range_without_RPBE": [1.8, 1.5, 1.2]}}}, "in_rev-vdW-DF2": {"apart": {"CH3I*": "I to 1 Al", "CH3*": "C to 1 Al", "I*": "I to 2 Al"}, "along_the_path": {"before": {"eV_against_the_top_on_the_structures_mesh": -0.52, "parting_C1–I5_Å": 2.16, "bonded": "I to 1 Al"}, "top": {"eV_against_the_top_on_the_structures_mesh": 0.0, "parting_C1–I5_Å": 2.63, "bonded": "I to 1 Al"}, "after": {"eV_against_the_top_on_the_structures_mesh": -2.0, "parting_C1–I5_Å": 4.76, "bonded": "C to 1 Al; I to 2 Al"}}, "at_the_top": {"bonds_to_the_slab_Å": {"I5–Al(s)": [2.82]}, "own_bonds_Å": {"C1–H2": 1.08, "C1–H3": 1.09, "C1–H4": 1.08, "C1–I5": 2.63}, "bader_charge_e": -0.47, "bader_charges_e": {"C1": -0.21, "H2": 0.06, "H3": 0.06, "H4": 0.04, "I5": -0.41}, "work_function_eV": {"clean": 4.01, "with_it": 4.19}, "largest_move_of_a_slab_atom_Å": 0.14, "wavenumbers_cm-1": "325i 20 40 59 76 149 176 646 744 763 1333 1354 3004 3179 3216", "structure_Å": "C1 0.00 0.00 2.44; H2 0.97 -0.06 1.95; H3 -0.09 0.53 3.39; H4 -0.90 -0.20 1.87; I5 0.22 -2.57 2.95; Al(s) 0.31 -2.66 0.14"}}, "notes": ["No barrier was sought between the gas and its adsorbed state."], "run_times": ["a search for a fragment's poses with the learned potential PET-MAD (89 atoms): 156 s on 16 vCPUs (AMD EPYC).", "a search for a step's saddles with the learned potential PET-MAD (89 atoms): 624 s on 16 vCPUs (AMD EPYC).", "rev-vdW-DF2 search for a saddle and its ends in our DFT code, with the learned potential PET-MAD choosing the steps, 2 runs (89 atoms): 801 to 3,213 s each on 16 vCPUs (AMD EPYC, Intel Xeon).", "rev-vdW-DF2 relaxation of a slab in our DFT code (84 atoms): 35 s on 16 vCPUs (AMD EPYC).", "rev-vdW-DF2 single point on a slab in our DFT code, with a search for lower electronic states, 3 runs (84 to 89 atoms): 18 to 866 s each on 16 vCPUs (AMD EPYC).", "r²SCAN+rVV10 single point on a slab in our DFT code, with a search for lower electronic states, 2 runs (84 to 89 atoms): 126 to 294 s each on 16 vCPUs (AMD EPYC, Intel Xeon).", "optB88-vdW single point on a slab in our DFT code, with a search for lower electronic states, 2 runs (84 to 89 atoms): 29 to 57 s each on 16 vCPUs (AMD EPYC).", "RPBE single point on a slab in our DFT code, with a search for lower electronic states, 2 runs (84 to 89 atoms): 28 to 31 s each on 16 vCPUs (AMD EPYC).", "searches for saddles and their ends with a learned potential, and not DFT (89 atoms): 42 s on one shared H100.", "rev-vdW-DF2 force constants of an adsorbate by finite differences in our DFT code (89 atoms): 1,605 s on 16 vCPUs (Intel Xeon)."]}